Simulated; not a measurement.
{"formula": "MnPt2Ga2", "space_group": "Pmmn", "property": "orbital make-up of the electronic states", "method": {"name": "r²SCAN, with Löwdin's projections of the states", "program": "our DFT code", "known_error": "In our tests on 61 crystals, our DFT code and VASP agreed within 0.05 eV on a centre and 1 point on a share nine times in ten, but another choice of orbitals often changes a share by 10 to 60% of itself, and typically moves a centre by 0.1 eV, or by 0.3 for an early metal's d and 0.7 for a metal's p."}, "notes": ["Our DFT code projects the states on free atoms' orbitals, made orthogonal by Löwdin's method, and our own script averages over energy, so counts and shares are approximate.", "A shell's centre is the mean energy of the middle 80% of its filled states, over all its element's atoms, and its marks are the means around their 10% and 90% points. Its count includes its share of the bonds, so a formally empty shell has one too.", "Energies are from the Fermi level, and states are counted down to −12 eV, or −17 for Ga 4s and Ga 4p. A shell may have gaps between its marks, so its centre is a mean and needn't be a level. Weight in a distant band can pull a mark far out, and the centre too.", "Densities of states are of both spins, and are converged to about 5%, except beside narrow peaks and in dips. Those at the Fermi level are averaged over about 0.1 eV, so beside a steep edge they take in its tail.", "The rest of the states lies in shells that aren't named, such as most elements' outer s, or in no orbital, as between the atoms. Most metals' empty p shells aren't projected on, so their neighbours' counts and shares take in part of that weight.", "These states are calculated without spin–orbit coupling, which would split Pt 5d.", "The remaining notes are on the crystal's structure and ground state.", "r²SCAN can give a metal moments that are too large, or that the real one lacks, and can choose the wrong order."], "structure": {"origin_choice": 2, "cell": {"a": 4.05, "b": 4.238, "c": 9.553}, "sites": [["Mn", "2a", 0.25, 0.25, 0.1838], ["Pt", "2b", 0.25, 0.75, 0.3429], ["Pt", "2b", 0.25, 0.75, 1], ["Ga", "2a", 0.25, 0.25, 0.4912], ["Ga", "2a", 0.25, 0.25, 0.8226]], "relaxed_in": "r²SCAN", "starting_structure": "a calculated one from the Alexandria database"}, "values": {"filled_shells": {"Mn 3d": {"electrons_per_atom": 5.5, "centre_eV": -3.27, "lower_mark_eV": -5.3, "upper_mark_eV": -1.6}, "Pt 5d": {"electrons_per_atom": 9.0, "centre_eV": -4.03, "lower_mark_eV": -6.0, "upper_mark_eV": -2.1}, "Ga 4s": {"electrons_per_atom": 1.2, "centre_eV": -6.99, "lower_mark_eV": -9.7, "upper_mark_eV": -1.7}, "Ga 4p": {"electrons_per_atom": 2.2, "centre_eV": -4.0, "lower_mark_eV": -7.8, "upper_mark_eV": -0.6}}, "states_at_the_fermi_level_per_eV_per_atom": 0.34, "mean_states_per_eV_per_atom_in_ranges_from_the_fermi_level": {"−1.5 to 0 eV": 0.37, "−0.3 to 0 eV": 0.37, "0 to 0.3 eV": 0.35, "0 to 1.5 eV": 0.4}, "shares_at_the_fermi_level_percent": {"Ga 4p": 38, "Pt 5d": 26, "Mn 3d": 16, "Ga 4s": 8, "the rest": 13}, "states_at_the_fermi_level_per_eV_per_atom_of_its_element": {"Mn 3d": 0.27, "Pt 5d": 0.22, "Ga 4s": 0.066, "Ga 4p": 0.32}}, "ground_state": {"method": "r²SCAN", "program": "our DFT code", "energy_above_hull_meV_per_atom": 51, "magnetic_order": "ferromagnetic"}, "notes_on_the_results": {"notes": ["Within 1.5 eV of the Fermi level the density of states, per eV and atom and averaged over about 0.1 eV, is highest (0.44) at +0.85 eV. Within 1.5 eV of the Fermi level it is lowest (0.32) at −0.70 eV."]}, "run_times": {"this_property": ["Our DFT code, r²SCAN single point with density of states (10 atoms, 324 k-points, 1,792-point k-mesh for the density of states, spin-polarised): 66 s on 16 vCPUs (AMD EPYC)."]}}